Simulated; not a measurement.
{"formula": "Cs2RbO", "space_group": "C2/m", "property": "one free layer's structure and bands, and the energy to peel it off the crystal", "method": {"name": "r²SCAN+rVV10", "program": "dft", "known_error": "In our tests its exfoliation energies lay within the wide scatter of measurements for three crystals and 35% under the one measurement for a fourth, and of gapless layers only graphene has been compared, whose work function it put 0.3 eV too low."}, "notes": ["The layer's values leave out spin–orbit coupling.", "The layer was relaxed with about 14 Å of vacuum between its images, keeping its symmetry, and wasn't tested for distortions or unstable vibrations. Its cell is converged to about 0.3% by its stress, with any steps made between relaxations in fixed cells.", "The space group and the ground state are the bulk crystal's, as are the sizes of the errors in the later notes, though their warnings about the method hold for the layer too."], "caution": "Some of these results are doubtful; see the notes after them.", "values": {"exfoliation_energy_meV_per_Å2": 14.1, "exfoliation_energy_meV_per_atom": 86, "layer_band_gap_eV": 0.0, "layer_states_at_fermi_level_per_eV_per_atom": 0.68, "layer_work_function_eV": 2.14, "layer_magnetic_order": "none", "layer_thickness_between_outermost_nuclei_Å": 3.32, "layer_strain_when_freed_percent": {"least": 0.6, "greatest": 1.2}, "layer_spacing_in_the_crystal_Å": 8.07, "shortest_contact_between_layers_Å": 4.91}, "structure": {"free_layer": {"layer_group_in_its_standard_setting": "c2/m11", "cell": {"a": 7.596, "b": 7.596, "gamma": 119.98}, "columns": ["element", "x", "y", "height_Å"], "atoms": [["Cs", 0.1007, 0.4945, -1.659], ["Cs", 0.4945, 0.1007, -1.659], ["Cs", 0.5055, 0.8993, 1.659], ["Cs", 0.8993, 0.5055, 1.659], ["Rb", 0.8745, 0.8745, -1.413], ["Rb", 0.1255, 0.1255, 1.413], ["O", 0.1659, 0.8341, 0.0], ["O", 0.8341, 0.1659, 0.0]], "relaxed_in": "r²SCAN+rVV10"}, "bulk_crystal": {"cell": {"a": 7.554, "b": 13.003, "c": 8.782, "beta": 113.19}, "sites": [["Cs", "8j", 0.21, 0.1947, 0.7959], ["Rb", "4i", 0.1974, 0, 0.1906], ["O", "4g", 0, 0.1671, 0]], "relaxed_in": "r²SCAN+rVV10", "starting_structure": "a calculated one from the Open Quantum Materials Database"}}, "ground_state": {"method": "r²SCAN+rVV10", "program": "dft", "energy_above_hull_meV_per_atom": 6, "magnetic_order": "none"}, "notes_on_the_results": {"notes": ["Those differ slightly, which adds to the error of any difference between the runs, and can by itself fail a check.", "The shortest contact between the crystal's layers is Cs–Cs, which may be partly a chemical bond, unlike those in the van der Waals crystals of our tests.", "The remaining notes are on the crystal's structure and ground state.", "The crystal's relaxation began in space group P-1 with 8 atoms in the primitive cell, and ended within 0.03 Å of the higher symmetry of space group C2/m."]}, "run_times": {"this_property": ["r²SCAN+rVV10 single point, 14 runs (8 atoms, 576 k-points): 35 s to 2.0 min each on 16 vCPUs (Intel Xeon), summing to 14 min.", "r²SCAN+rVV10 single point, 2 runs (8 atoms, 64 k-points, cell with vacuum): 36 to 44 s each on 16 vCPUs (Intel Xeon).", "r²SCAN+rVV10 relaxation in a fixed cell, 4 runs (8 atoms, 64 k-points, cell with vacuum): from 84 s (5 steps) to 3.1 min (6 steps) on 16 vCPUs, summing to 7.8 min.", "r²SCAN+rVV10 single point with band energies (8 atoms, 64 k-points, bands at 96 k-points, cell with vacuum): 40 s on 16 vCPUs (Intel Xeon).", "Together these used 6.3 vCPU-hours."]}}